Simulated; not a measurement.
{"series": "Added O atoms in amorphous In–Ga–Zn oxides with Ga:Zn = 1:3", "what_changes": "In's share of the cations, and the rate of cooling where the members' names differ in it", "about": "These values are gathered from the members' own records, and the series may have further members that aren't given here. A pair of members is compared in the methods that have both. The methods disagree on it if two put it in opposite orders, each by more than any stated margin, and it's otherwise too close to tell if one is within that margin. Signs are counted likewise. A percentage is null where the mean size is within the margin. Agreement between methods doesn't show that they're right.", "quantities": [{"quantity": "the mean over sites of the barrier of the lowest hop found at charge −2 (the spare oxide ion moves on), in eV", "methods_and_checks": ["Plane-wave PAW DFT in our DFT code, in periodic amorphous cells of about 72 metal atoms that a learned potential quenched and r²SCAN relaxed. r²SCAN found the structures, and the hybrids are single points there. DD-PBE0 has 1/ε∞ of exact exchange, and HISS is a double range-separated hybrid. Each site is an O that was chosen at random, apart from its cell's others. \"HSE06, relaxed\" is no single point, but has each structure converged again in HSE06. At each charge DFT relaxed starting structures about the site. Where a first round of those gave a form of the wanted sort, with an even number of electrons, a learned potential proposed more. The lowest form of that sort was taken, which needn't be the lowest in the cell. Where hops were searched, it then settled, step by step, into any lower minimum that it reaches with its charge kept, either over less than 0.2 eV or, if that minimum is no hop away, by a way no higher than its lowest hop. The film wasn't annealed about it. At −2 the added O is an oxide ion like the rest, and is taken to be the one that is left over when all O are matched to the perfect film's sites by the least movement. At 0 two O are bonded, as a peroxide. The first starts lay within about 3.5 Å of the chosen O, and were followed wherever they relaxed to. The charge −1, which has one hole within 4.2 Å of the added O, was searched from their forms. A single hole counts as trapped if two atoms have at least 0.45 of its spin in r²SCAN, by Hirshfeld's moments. r²SCAN tends to spread a hole, and to distort the film too little about it. It may find none where a hybrid would, and the hybrids' single points may bind one too weakly. That, or a missed form, would make the correlation energy U too low. So a hole was also relaxed in HSE06 directly, with the metals pushed back from one O near the defect, and the spin set there. It began from r²SCAN's lowest minimum, or from the form with no hole, and r²SCAN's starts may include its result. In \"HSE06, relaxed\", levels and comparisons between sites take the lower of the two forms, unless that hole went over 4.2 Å away. Where it's over 0.1 eV the lower, those comparisons leave out the other methods' values that involve this charge, as a film's means always do. They leave out those values in every method where HSE06's hole didn't stay at the defect, and r²SCAN's lies over 0.2 eV above one that spread or went elsewhere. A hop moves the defect by over 1.5 Å, or changes which anions are bonded to each other. It keeps its charge all the way, and in r²SCAN has a barrier back of at least 0.15 eV. Ways on which the charge leaves for a band weren't aimed at, and don't count. An oxide ion often moves by pushing on the next, so any O within 3 Å of it may make that move. But where the spare's own place moves no more than 1.5 Å, it's called a rearrangement, and isn't ranked among the ion's hops. A peroxide's paths were searched without spin, so a lower one on which its two holes part would be missed. A hop's barrier is r²SCAN's highest saddle over the start, with no zero-point energy or correction for images. Where it has several, those within 0.1 eV of that one were tested too, and some lower ones, as where its prefactor is large. So was every saddle at which a peroxide's bond is over 1.6 Å long, or shared with a third O, as the hybrids raise those. Its rate adds the waiting time over any of them that lengthens the wait by a quarter or more in some method. An untested one may still be the slowest. A rate is along that one way, and counts no time in any minimum but the start. A hop's end may fall further. A single hop may be undone, so these aren't the activation energies of diffusion. A hop is a site's lowest of its sort in r²SCAN, even where the defect would sooner ionise. A site has no value where none of that sort was converged, and may have none where its search suggests a lower one, so those that have one needn't be typical. Nor has it one in a method in which the hop is shallow, with a filled level at its start or a counted saddle over the conduction edge or within 0.3 eV of it. Of a site's hops that end with the same sort of bonds among anions, only the lowest counts, and none does where a lower way was left unjoined. Two sites that lead to one form and hop count once. The methods share their sites, so they can agree on a difference that is only the sites' scatter. At 14 sites of seven such defects in two compositions, r²SCAN's search was repeated with about twice the starts and paths. Two, of F and Cl in an O's place, found lower starts and hadn't ended. Of the others' 14 lowest barriers, eight stayed within 0.05 eV, and six fell, by 3 to 23%, so a lower hop is often missed. Converged again in cells four times as large, in r²SCAN at the lower cutoff, 13 barriers moved by 0.06 eV (root mean square; 4% of their mean), and one of them by about 20%. Another, which moves 26 atoms, didn't converge there. At the same structures, 94 r²SCAN barriers, none of them O₂'s, differed in VASP by 0.05 eV (root mean square; 4% of their mean), and the oxide ion's by 9%. Against the RPA at the same structures, 131 barriers of F, Cl, N₂ and the oxide ion differed by 8% in r²SCAN, 4% in HSE06, 5% in DD-PBE0 and 14% in HISS (root mean squares, over their mean of 1.3 eV). But 31 of a peroxide were on average 5% under the RPA's in r²SCAN, and 28% over it in HSE06, 33% in DD-PBE0 and 55% in HISS. These defects' prefactors weren't tested, and nor was the harmonic approximation. We know of no measured barrier or rate that is surely this defect's, so these values are unchecked."], "members": [{"member": "In:Ga:Zn = 2:1:3, cooled at 10 K/ps", "note": "Over 10 of 14 sites, with a standard error of about 0.14. Those that have it needn't be typical. At 2 of them, in some method and with electrons at the conduction edge, the defect may sooner change its charge.", "r²SCAN": 0.88, "HSE06": 0.92, "DD-PBE0": 0.93, "HISS": 1.0, "HSE06, relaxed": 0.92}, {"member": "In:Ga:Zn = 5:1:3, cooled at 10 K/ps", "note": "Over 10 of 12 sites, with a standard error of about 0.06. At 7 of them, in some method and with electrons at the conduction edge, the defect may sooner change its charge.", "r²SCAN": 0.92, "HSE06": 0.97, "DD-PBE0": 0.97, "HISS": 1.05, "HSE06, relaxed": 0.97}], "agreement": {"margin": 0.19, "all methods": {"on_each_member's_sign": {"agree": 2, "disagree": 0}, "on_each_pair's_order": {"agree": 0, "disagree": 0, "too_close_to_tell": 1}}, "HSE06 against r²SCAN": {"on_each_member's_sign": {"agree": 2, "disagree": 0}, "on_each_pair's_order": {"agree": 0, "disagree": 0, "too_close_to_tell": 1}, "mean_difference": 0.045, "mean_absolute_difference_as_percent_of_the_mean_size": 5.0, "mean_absolute_difference_in_changes_between_members_as_percent_of_their_mean_size": null}, "DD-PBE0 against r²SCAN": {"on_each_member's_sign": {"agree": 2, "disagree": 0}, "on_each_pair's_order": {"agree": 0, "disagree": 0, "too_close_to_tell": 1}, "mean_difference": 0.05, "mean_absolute_difference_as_percent_of_the_mean_size": 5.6, "mean_absolute_difference_in_changes_between_members_as_percent_of_their_mean_size": null}, "HISS against r²SCAN": {"on_each_member's_sign": {"agree": 2, "disagree": 0}, "on_each_pair's_order": {"agree": 0, "disagree": 0, "too_close_to_tell": 1}, "mean_difference": 0.125, "mean_absolute_difference_as_percent_of_the_mean_size": 13.9, "mean_absolute_difference_in_changes_between_members_as_percent_of_their_mean_size": null}, "HSE06, relaxed against r²SCAN": {"on_each_member's_sign": {"agree": 2, "disagree": 0}, "on_each_pair's_order": {"agree": 0, "disagree": 0, "too_close_to_tell": 1}, "mean_difference": 0.045, "mean_absolute_difference_as_percent_of_the_mean_size": 5.0, "mean_absolute_difference_in_changes_between_members_as_percent_of_their_mean_size": null}}}, {"quantity": "the mean over sites of log10 of the rate per second of the lowest hop found at charge −2 (the spare oxide ion moves on), at 400 °C", "methods_and_checks": ["Plane-wave PAW DFT in our DFT code, in periodic amorphous cells of about 72 metal atoms that a learned potential quenched and r²SCAN relaxed. r²SCAN found the structures, and the hybrids are single points there. DD-PBE0 has 1/ε∞ of exact exchange, and HISS is a double range-separated hybrid. Each site is an O that was chosen at random, apart from its cell's others. \"HSE06, relaxed\" is no single point, but has each structure converged again in HSE06. At each charge DFT relaxed starting structures about the site. Where a first round of those gave a form of the wanted sort, with an even number of electrons, a learned potential proposed more. The lowest form of that sort was taken, which needn't be the lowest in the cell. Where hops were searched, it then settled, step by step, into any lower minimum that it reaches with its charge kept, either over less than 0.2 eV or, if that minimum is no hop away, by a way no higher than its lowest hop. The film wasn't annealed about it. At −2 the added O is an oxide ion like the rest, and is taken to be the one that is left over when all O are matched to the perfect film's sites by the least movement. At 0 two O are bonded, as a peroxide. The first starts lay within about 3.5 Å of the chosen O, and were followed wherever they relaxed to. The charge −1, which has one hole within 4.2 Å of the added O, was searched from their forms. A single hole counts as trapped if two atoms have at least 0.45 of its spin in r²SCAN, by Hirshfeld's moments. r²SCAN tends to spread a hole, and to distort the film too little about it. It may find none where a hybrid would, and the hybrids' single points may bind one too weakly. That, or a missed form, would make the correlation energy U too low. So a hole was also relaxed in HSE06 directly, with the metals pushed back from one O near the defect, and the spin set there. It began from r²SCAN's lowest minimum, or from the form with no hole, and r²SCAN's starts may include its result. In \"HSE06, relaxed\", levels and comparisons between sites take the lower of the two forms, unless that hole went over 4.2 Å away. Where it's over 0.1 eV the lower, those comparisons leave out the other methods' values that involve this charge, as a film's means always do. They leave out those values in every method where HSE06's hole didn't stay at the defect, and r²SCAN's lies over 0.2 eV above one that spread or went elsewhere. A hop moves the defect by over 1.5 Å, or changes which anions are bonded to each other. It keeps its charge all the way, and in r²SCAN has a barrier back of at least 0.15 eV. Ways on which the charge leaves for a band weren't aimed at, and don't count. An oxide ion often moves by pushing on the next, so any O within 3 Å of it may make that move. But where the spare's own place moves no more than 1.5 Å, it's called a rearrangement, and isn't ranked among the ion's hops. A peroxide's paths were searched without spin, so a lower one on which its two holes part would be missed. A hop's barrier is r²SCAN's highest saddle over the start, with no zero-point energy or correction for images. Where it has several, those within 0.1 eV of that one were tested too, and some lower ones, as where its prefactor is large. So was every saddle at which a peroxide's bond is over 1.6 Å long, or shared with a third O, as the hybrids raise those. Its rate adds the waiting time over any of them that lengthens the wait by a quarter or more in some method. An untested one may still be the slowest. A rate is along that one way, and counts no time in any minimum but the start. A hop's end may fall further. A single hop may be undone, so these aren't the activation energies of diffusion. A hop is a site's lowest of its sort in r²SCAN, even where the defect would sooner ionise. A site has no value where none of that sort was converged, and may have none where its search suggests a lower one, so those that have one needn't be typical. Nor has it one in a method in which the hop is shallow, with a filled level at its start or a counted saddle over the conduction edge or within 0.3 eV of it. Of a site's hops that end with the same sort of bonds among anions, only the lowest counts, and none does where a lower way was left unjoined. Rates are from harmonic transition-state theory with quantum modes and no thermal expansion, times Skodje and Truhlar's tunnelling factor for a parabolic barrier. A prefactor is one saddle's rate divided by exp(−barrier/kT), so it includes the zero-point energy, which the barrier leaves out. Every method's rate has r²SCAN's prefactor, in which any other mode within 15 cm⁻¹ of zero counts as 15. Two sites that lead to one form and hop count once. The methods share their sites, so they can agree on a difference that is only the sites' scatter. At 14 sites of seven such defects in two compositions, r²SCAN's search was repeated with about twice the starts and paths. Two, of F and Cl in an O's place, found lower starts and hadn't ended. Of the others' 14 lowest barriers, eight stayed within 0.05 eV, and six fell, by 3 to 23%, so a lower hop is often missed. Converged again in cells four times as large, in r²SCAN at the lower cutoff, 13 barriers moved by 0.06 eV (root mean square; 4% of their mean), and one of them by about 20%. Another, which moves 26 atoms, didn't converge there. At the same structures, 94 r²SCAN barriers, none of them O₂'s, differed in VASP by 0.05 eV (root mean square; 4% of their mean), and the oxide ion's by 9%. Against the RPA at the same structures, 131 barriers of F, Cl, N₂ and the oxide ion differed by 8% in r²SCAN, 4% in HSE06, 5% in DD-PBE0 and 14% in HISS (root mean squares, over their mean of 1.3 eV). But 31 of a peroxide were on average 5% under the RPA's in r²SCAN, and 28% over it in HSE06, 33% in DD-PBE0 and 55% in HISS. These defects' prefactors weren't tested, and nor was the harmonic approximation. We know of no measured barrier or rate that is surely this defect's, so these values are unchecked."], "members": [{"member": "In:Ga:Zn = 2:1:3, cooled at 10 K/ps", "note": "Over 10 of 14 sites, with a standard error of about 0.90. Those that have it needn't be typical. At 2 of them, in some method and with electrons at the conduction edge, the defect may sooner change its charge.", "r²SCAN": 6.3, "HSE06": 6.0, "DD-PBE0": 6.0, "HISS": 5.6, "HSE06, relaxed": 6.0}, {"member": "In:Ga:Zn = 5:1:3, cooled at 10 K/ps", "note": "Over 10 of 12 sites, with a standard error of about 0.37. At 7 of them, in some method and with electrons at the conduction edge, the defect may sooner change its charge.", "r²SCAN": 6.8, "HSE06": 6.4, "DD-PBE0": 6.4, "HISS": 5.8, "HSE06, relaxed": 6.4}], "agreement": {"margin": 1.27, "all methods": {"on_each_member's_sign": {"agree": 2, "disagree": 0}, "on_each_pair's_order": {"agree": 0, "disagree": 0, "too_close_to_tell": 1}}, "HSE06 against r²SCAN": {"on_each_member's_sign": {"agree": 2, "disagree": 0}, "on_each_pair's_order": {"agree": 0, "disagree": 0, "too_close_to_tell": 1}, "mean_difference": -0.35, "mean_absolute_difference_as_percent_of_the_mean_size": 5.3, "mean_absolute_difference_in_changes_between_members_as_percent_of_their_mean_size": null}, "DD-PBE0 against r²SCAN": {"on_each_member's_sign": {"agree": 2, "disagree": 0}, "on_each_pair's_order": {"agree": 0, "disagree": 0, "too_close_to_tell": 1}, "mean_difference": -0.35, "mean_absolute_difference_as_percent_of_the_mean_size": 5.3, "mean_absolute_difference_in_changes_between_members_as_percent_of_their_mean_size": null}, "HISS against r²SCAN": {"on_each_member's_sign": {"agree": 2, "disagree": 0}, "on_each_pair's_order": {"agree": 0, "disagree": 0, "too_close_to_tell": 1}, "mean_difference": -0.85, "mean_absolute_difference_as_percent_of_the_mean_size": 13.0, "mean_absolute_difference_in_changes_between_members_as_percent_of_their_mean_size": null}, "HSE06, relaxed against r²SCAN": {"on_each_member's_sign": {"agree": 2, "disagree": 0}, "on_each_pair's_order": {"agree": 0, "disagree": 0, "too_close_to_tell": 1}, "mean_difference": -0.35, "mean_absolute_difference_as_percent_of_the_mean_size": 5.3, "mean_absolute_difference_in_changes_between_members_as_percent_of_their_mean_size": null}}}, {"quantity": "the mean over sites of the barrier of the lowest hop found at charge 0 (the O–O bond passes to another pair of O), in eV", "methods_and_checks": ["Plane-wave PAW DFT in our DFT code, in periodic amorphous cells of about 72 metal atoms that a learned potential quenched and r²SCAN relaxed. r²SCAN found the structures, and the hybrids are single points there. DD-PBE0 has 1/ε∞ of exact exchange, and HISS is a double range-separated hybrid. Each site is an O that was chosen at random, apart from its cell's others. \"HSE06, relaxed\" is no single point, but has each structure converged again in HSE06. At each charge DFT relaxed starting structures about the site. Where a first round of those gave a form of the wanted sort, with an even number of electrons, a learned potential proposed more. The lowest form of that sort was taken, which needn't be the lowest in the cell. Where hops were searched, it then settled, step by step, into any lower minimum that it reaches with its charge kept, either over less than 0.2 eV or, if that minimum is no hop away, by a way no higher than its lowest hop. The film wasn't annealed about it. At −2 the added O is an oxide ion like the rest, and is taken to be the one that is left over when all O are matched to the perfect film's sites by the least movement. At 0 two O are bonded, as a peroxide. The first starts lay within about 3.5 Å of the chosen O, and were followed wherever they relaxed to. The charge −1, which has one hole within 4.2 Å of the added O, was searched from their forms. A single hole counts as trapped if two atoms have at least 0.45 of its spin in r²SCAN, by Hirshfeld's moments. r²SCAN tends to spread a hole, and to distort the film too little about it. It may find none where a hybrid would, and the hybrids' single points may bind one too weakly. That, or a missed form, would make the correlation energy U too low. So a hole was also relaxed in HSE06 directly, with the metals pushed back from one O near the defect, and the spin set there. It began from r²SCAN's lowest minimum, or from the form with no hole, and r²SCAN's starts may include its result. In \"HSE06, relaxed\", levels and comparisons between sites take the lower of the two forms, unless that hole went over 4.2 Å away. Where it's over 0.1 eV the lower, those comparisons leave out the other methods' values that involve this charge, as a film's means always do. They leave out those values in every method where HSE06's hole didn't stay at the defect, and r²SCAN's lies over 0.2 eV above one that spread or went elsewhere. A hop moves the defect by over 1.5 Å, or changes which anions are bonded to each other. It keeps its charge all the way, and in r²SCAN has a barrier back of at least 0.15 eV. Ways on which the charge leaves for a band weren't aimed at, and don't count. An oxide ion often moves by pushing on the next, so any O within 3 Å of it may make that move. But where the spare's own place moves no more than 1.5 Å, it's called a rearrangement, and isn't ranked among the ion's hops. A peroxide's paths were searched without spin, so a lower one on which its two holes part would be missed. A hop's barrier is r²SCAN's highest saddle over the start, with no zero-point energy or correction for images. Where it has several, those within 0.1 eV of that one were tested too, and some lower ones, as where its prefactor is large. So was every saddle at which a peroxide's bond is over 1.6 Å long, or shared with a third O, as the hybrids raise those. Its rate adds the waiting time over any of them that lengthens the wait by a quarter or more in some method. An untested one may still be the slowest. A rate is along that one way, and counts no time in any minimum but the start. A hop's end may fall further. A single hop may be undone, so these aren't the activation energies of diffusion. A hop is a site's lowest of its sort in r²SCAN, even where the defect would sooner ionise. A site has no value where none of that sort was converged, and may have none where its search suggests a lower one, so those that have one needn't be typical. Nor has it one in a method in which the hop is shallow, with a filled level at its start or a counted saddle over the conduction edge or within 0.3 eV of it. Of a site's hops that end with the same sort of bonds among anions, only the lowest counts, and none does where a lower way was left unjoined. Two sites that lead to one form and hop count once. The methods share their sites, so they can agree on a difference that is only the sites' scatter. At 14 sites of seven such defects in two compositions, r²SCAN's search was repeated with about twice the starts and paths. Two, of F and Cl in an O's place, found lower starts and hadn't ended. Of the others' 14 lowest barriers, eight stayed within 0.05 eV, and six fell, by 3 to 23%, so a lower hop is often missed. Converged again in cells four times as large, in r²SCAN at the lower cutoff, 13 barriers moved by 0.06 eV (root mean square; 4% of their mean), and one of them by about 20%. Another, which moves 26 atoms, didn't converge there. At the same structures, 94 r²SCAN barriers, none of them O₂'s, differed in VASP by 0.05 eV (root mean square; 4% of their mean), and the oxide ion's by 9%. Against the RPA at the same structures, 131 barriers of F, Cl, N₂ and the oxide ion differed by 8% in r²SCAN, 4% in HSE06, 5% in DD-PBE0 and 14% in HISS (root mean squares, over their mean of 1.3 eV). But 31 of a peroxide were on average 5% under the RPA's in r²SCAN, and 28% over it in HSE06, 33% in DD-PBE0 and 55% in HISS. These defects' prefactors weren't tested, and nor was the harmonic approximation. We know of no measured barrier or rate that is surely this defect's, so these values are unchecked."], "members": [{"member": "In:Ga:Zn = 2:1:3, cooled at 10 K/ps", "note": "Over 12 of 14 sites, with a standard error of about 0.05. At 12 of them, in some method and with electrons at the conduction edge, the defect may sooner change its charge.", "r²SCAN": 1.09, "HSE06": 1.53, "DD-PBE0": 1.57, "HISS": 1.88, "HSE06, relaxed": 1.53}, {"member": "In:Ga:Zn = 5:1:3, cooled at 10 K/ps", "note": "Over 12 of 12 sites, with a standard error of about 0.08. At 12 of them, in some method and with electrons at the conduction edge, the defect may sooner change its charge.", "r²SCAN": 1.03, "HSE06": 1.44, "DD-PBE0": 1.46, "HISS": 1.76, "HSE06, relaxed": 1.44}], "agreement": {"margin": 0.11, "all methods": {"on_each_member's_sign": {"agree": 2, "disagree": 0}, "on_each_pair's_order": {"agree": 0, "disagree": 0, "too_close_to_tell": 1}}, "HSE06 against r²SCAN": {"on_each_member's_sign": {"agree": 2, "disagree": 0}, "on_each_pair's_order": {"agree": 0, "disagree": 0, "too_close_to_tell": 1}, "mean_difference": 0.425, "mean_absolute_difference_as_percent_of_the_mean_size": 40.1, "mean_absolute_difference_in_changes_between_members_as_percent_of_their_mean_size": null}, "DD-PBE0 against r²SCAN": {"on_each_member's_sign": {"agree": 2, "disagree": 0}, "on_each_pair's_order": {"agree": 0, "disagree": 0, "too_close_to_tell": 1}, "mean_difference": 0.455, "mean_absolute_difference_as_percent_of_the_mean_size": 42.9, "mean_absolute_difference_in_changes_between_members_as_percent_of_their_mean_size": null}, "HISS against r²SCAN": {"on_each_member's_sign": {"agree": 2, "disagree": 0}, "on_each_pair's_order": {"agree": 0, "disagree": 0, "too_close_to_tell": 1}, "mean_difference": 0.76, "mean_absolute_difference_as_percent_of_the_mean_size": 71.7, "mean_absolute_difference_in_changes_between_members_as_percent_of_their_mean_size": null}, "HSE06, relaxed against r²SCAN": {"on_each_member's_sign": {"agree": 2, "disagree": 0}, "on_each_pair's_order": {"agree": 0, "disagree": 0, "too_close_to_tell": 1}, "mean_difference": 0.425, "mean_absolute_difference_as_percent_of_the_mean_size": 40.1, "mean_absolute_difference_in_changes_between_members_as_percent_of_their_mean_size": null}}}, {"quantity": "the mean over sites of log10 of the rate per second of the lowest hop found at charge 0 (the O–O bond passes to another pair of O), at 400 °C", "methods_and_checks": ["Plane-wave PAW DFT in our DFT code, in periodic amorphous cells of about 72 metal atoms that a learned potential quenched and r²SCAN relaxed. r²SCAN found the structures, and the hybrids are single points there. DD-PBE0 has 1/ε∞ of exact exchange, and HISS is a double range-separated hybrid. Each site is an O that was chosen at random, apart from its cell's others. \"HSE06, relaxed\" is no single point, but has each structure converged again in HSE06. At each charge DFT relaxed starting structures about the site. Where a first round of those gave a form of the wanted sort, with an even number of electrons, a learned potential proposed more. The lowest form of that sort was taken, which needn't be the lowest in the cell. Where hops were searched, it then settled, step by step, into any lower minimum that it reaches with its charge kept, either over less than 0.2 eV or, if that minimum is no hop away, by a way no higher than its lowest hop. The film wasn't annealed about it. At −2 the added O is an oxide ion like the rest, and is taken to be the one that is left over when all O are matched to the perfect film's sites by the least movement. At 0 two O are bonded, as a peroxide. The first starts lay within about 3.5 Å of the chosen O, and were followed wherever they relaxed to. The charge −1, which has one hole within 4.2 Å of the added O, was searched from their forms. A single hole counts as trapped if two atoms have at least 0.45 of its spin in r²SCAN, by Hirshfeld's moments. r²SCAN tends to spread a hole, and to distort the film too little about it. It may find none where a hybrid would, and the hybrids' single points may bind one too weakly. That, or a missed form, would make the correlation energy U too low. So a hole was also relaxed in HSE06 directly, with the metals pushed back from one O near the defect, and the spin set there. It began from r²SCAN's lowest minimum, or from the form with no hole, and r²SCAN's starts may include its result. In \"HSE06, relaxed\", levels and comparisons between sites take the lower of the two forms, unless that hole went over 4.2 Å away. Where it's over 0.1 eV the lower, those comparisons leave out the other methods' values that involve this charge, as a film's means always do. They leave out those values in every method where HSE06's hole didn't stay at the defect, and r²SCAN's lies over 0.2 eV above one that spread or went elsewhere. A hop moves the defect by over 1.5 Å, or changes which anions are bonded to each other. It keeps its charge all the way, and in r²SCAN has a barrier back of at least 0.15 eV. Ways on which the charge leaves for a band weren't aimed at, and don't count. An oxide ion often moves by pushing on the next, so any O within 3 Å of it may make that move. But where the spare's own place moves no more than 1.5 Å, it's called a rearrangement, and isn't ranked among the ion's hops. A peroxide's paths were searched without spin, so a lower one on which its two holes part would be missed. A hop's barrier is r²SCAN's highest saddle over the start, with no zero-point energy or correction for images. Where it has several, those within 0.1 eV of that one were tested too, and some lower ones, as where its prefactor is large. So was every saddle at which a peroxide's bond is over 1.6 Å long, or shared with a third O, as the hybrids raise those. Its rate adds the waiting time over any of them that lengthens the wait by a quarter or more in some method. An untested one may still be the slowest. A rate is along that one way, and counts no time in any minimum but the start. A hop's end may fall further. A single hop may be undone, so these aren't the activation energies of diffusion. A hop is a site's lowest of its sort in r²SCAN, even where the defect would sooner ionise. A site has no value where none of that sort was converged, and may have none where its search suggests a lower one, so those that have one needn't be typical. Nor has it one in a method in which the hop is shallow, with a filled level at its start or a counted saddle over the conduction edge or within 0.3 eV of it. Of a site's hops that end with the same sort of bonds among anions, only the lowest counts, and none does where a lower way was left unjoined. Rates are from harmonic transition-state theory with quantum modes and no thermal expansion, times Skodje and Truhlar's tunnelling factor for a parabolic barrier. A prefactor is one saddle's rate divided by exp(−barrier/kT), so it includes the zero-point energy, which the barrier leaves out. Every method's rate has r²SCAN's prefactor, in which any other mode within 15 cm⁻¹ of zero counts as 15. Two sites that lead to one form and hop count once. The methods share their sites, so they can agree on a difference that is only the sites' scatter. At 14 sites of seven such defects in two compositions, r²SCAN's search was repeated with about twice the starts and paths. Two, of F and Cl in an O's place, found lower starts and hadn't ended. Of the others' 14 lowest barriers, eight stayed within 0.05 eV, and six fell, by 3 to 23%, so a lower hop is often missed. Converged again in cells four times as large, in r²SCAN at the lower cutoff, 13 barriers moved by 0.06 eV (root mean square; 4% of their mean), and one of them by about 20%. Another, which moves 26 atoms, didn't converge there. At the same structures, 94 r²SCAN barriers, none of them O₂'s, differed in VASP by 0.05 eV (root mean square; 4% of their mean), and the oxide ion's by 9%. Against the RPA at the same structures, 131 barriers of F, Cl, N₂ and the oxide ion differed by 8% in r²SCAN, 4% in HSE06, 5% in DD-PBE0 and 14% in HISS (root mean squares, over their mean of 1.3 eV). But 31 of a peroxide were on average 5% under the RPA's in r²SCAN, and 28% over it in HSE06, 33% in DD-PBE0 and 55% in HISS. These defects' prefactors weren't tested, and nor was the harmonic approximation. We know of no measured barrier or rate that is surely this defect's, so these values are unchecked."], "members": [{"member": "In:Ga:Zn = 2:1:3, cooled at 10 K/ps", "note": "Over 12 of 14 sites, with a standard error of about 0.40. At 12 of them, in some method and with electrons at the conduction edge, the defect may sooner change its charge.", "r²SCAN": 5.4, "HSE06": 2.1, "DD-PBE0": 1.8, "HISS": -0.5, "HSE06, relaxed": 2.2}, {"member": "In:Ga:Zn = 5:1:3, cooled at 10 K/ps", "note": "Over 12 of 12 sites, with a standard error of about 0.55. At 12 of them, in some method and with electrons at the conduction edge, the defect may sooner change its charge.", "r²SCAN": 5.4, "HSE06": 2.3, "DD-PBE0": 2.1, "HISS": -0.1, "HSE06, relaxed": 2.3}], "agreement": {"margin": 0.78, "all methods": {"on_each_member's_sign": {"agree": 0, "disagree": 0, "too_close_to_tell": 2}, "on_each_pair's_order": {"agree": 0, "disagree": 0, "too_close_to_tell": 1}}, "HSE06 against r²SCAN": {"on_each_member's_sign": {"agree": 2, "disagree": 0}, "on_each_pair's_order": {"agree": 0, "disagree": 0, "too_close_to_tell": 1}, "mean_difference": -3.2, "mean_absolute_difference_as_percent_of_the_mean_size": 59.3, "mean_absolute_difference_in_changes_between_members_as_percent_of_their_mean_size": null}, "DD-PBE0 against r²SCAN": {"on_each_member's_sign": {"agree": 2, "disagree": 0}, "on_each_pair's_order": {"agree": 0, "disagree": 0, "too_close_to_tell": 1}, "mean_difference": -3.45, "mean_absolute_difference_as_percent_of_the_mean_size": 63.9, "mean_absolute_difference_in_changes_between_members_as_percent_of_their_mean_size": null}, "HISS against r²SCAN": {"on_each_member's_sign": {"agree": 0, "disagree": 0, "too_close_to_tell": 2}, "on_each_pair's_order": {"agree": 0, "disagree": 0, "too_close_to_tell": 1}, "mean_difference": -5.7, "mean_absolute_difference_as_percent_of_the_mean_size": 105.6, "mean_absolute_difference_in_changes_between_members_as_percent_of_their_mean_size": null}, "HSE06, relaxed against r²SCAN": {"on_each_member's_sign": {"agree": 2, "disagree": 0}, "on_each_pair's_order": {"agree": 0, "disagree": 0, "too_close_to_tell": 1}, "mean_difference": -3.15, "mean_absolute_difference_as_percent_of_the_mean_size": 58.3, "mean_absolute_difference_in_changes_between_members_as_percent_of_their_mean_size": null}}}, {"quantity": "the mean over sites of the level (0/−2) from the conduction edge, in eV", "methods_and_checks": ["Plane-wave PAW DFT in our DFT code, in periodic amorphous cells of about 72 metal atoms that a learned potential quenched and r²SCAN relaxed. r²SCAN found the structures, and the hybrids are single points there. DD-PBE0 has 1/ε∞ of exact exchange, and HISS is a double range-separated hybrid. Each site is an O that was chosen at random, apart from its cell's others. \"HSE06, relaxed\" is no single point, but has each structure converged again in HSE06. At each charge DFT relaxed starting structures about the site. Where a first round of those gave a form of the wanted sort, with an even number of electrons, a learned potential proposed more. The lowest form of that sort was taken, which needn't be the lowest in the cell. Where hops were searched, it then settled, step by step, into any lower minimum that it reaches with its charge kept, either over less than 0.2 eV or, if that minimum is no hop away, by a way no higher than its lowest hop. The film wasn't annealed about it. At −2 the added O is an oxide ion like the rest, and is taken to be the one that is left over when all O are matched to the perfect film's sites by the least movement. At 0 two O are bonded, as a peroxide. The first starts lay within about 3.5 Å of the chosen O, and were followed wherever they relaxed to. The charge −1, which has one hole within 4.2 Å of the added O, was searched from their forms. A single hole counts as trapped if two atoms have at least 0.45 of its spin in r²SCAN, by Hirshfeld's moments. r²SCAN tends to spread a hole, and to distort the film too little about it. It may find none where a hybrid would, and the hybrids' single points may bind one too weakly. That, or a missed form, would make the correlation energy U too low. So a hole was also relaxed in HSE06 directly, with the metals pushed back from one O near the defect, and the spin set there. It began from r²SCAN's lowest minimum, or from the form with no hole, and r²SCAN's starts may include its result. In \"HSE06, relaxed\", levels and comparisons between sites take the lower of the two forms, unless that hole went over 4.2 Å away. Where it's over 0.1 eV the lower, those comparisons leave out the other methods' values that involve this charge, as a film's means always do. They leave out those values in every method where HSE06's hole didn't stay at the defect, and r²SCAN's lies over 0.2 eV above one that spread or went elsewhere. A formation energy has the Fermi level at the same method's conduction edge, counts O from ½O₂ at rest, and has Kumagai and Oba's correction for a charge's images. A level (q/q′) is the Fermi level at which those charges' lowest forms tie. Unless they say otherwise, levels are counted from the same method's conduction edge in the perfect cell, with its atoms at rest, so a positive one is in the band. The valence edge is that cell's highest filled level, and a level under it means that the holes would rather be in the band. Two charges' forms may lie at different places, and what is calculated from both then includes the energy of that move. A site that has no such form, as one that traps nothing, has no value. Two sites that lead to one form count once. The methods share their sites, so they can agree on a difference that is only the sites' scatter. At 30 sites of ten such defects in three compositions, r²SCAN's search was repeated with up to twice the starts and other random shakes. Of their 55 forms, 51 kept their energy within 0.05 eV. The other four differed by 0.3 to 0.5 eV (20 to 35% of r²SCAN's mean gap), two each way, so a search can miss a lower form. In cells four times as large, relaxed again in r²SCAN at the lower cutoff and with no new search, 55 formation energies moved by 0.13 eV, and 39 levels by 0.12 (root mean squares; both about 9% of that gap). Those of charged added O, of two holes and of two trapped electrons moved by up to 0.5. At the same structures, 16 r²SCAN levels differed in VASP by 0.04 eV, and 47 formation energies by 0.08 (root mean squares; 3 and 6% of that gap). From each method's conduction edge, 27 two-electron levels of added O, and of N, F or Cl in an O's place, lay on average 0.60 eV higher in r²SCAN than in the RPA with G₀W₀'s edge, and 0.42 higher in HSE06 (20 and 14% of G₀W₀'s gap). DD-PBE0's and HISS's differed from the RPA's by 2 and 4% of it (root mean squares). No energy or level of this defect in an amorphous film was compared with a measurement, so those and their trends with composition are unchecked. We found no sound measured energy of a peroxide of In, Ga or Zn. In crystals, the enthalpies of making Li₂O₂, SrO₂ and BaO₂ from their metals' oxides and O₂ were compared with measured ones, at 298 K and with r²SCAN's harmonic modes. HSE06's were too high by 0.29 eV for each added O (a root mean square; 49% of their size), which misses our bar of 0.2 eV, DD-PBE0's by 49%, HISS's by 41% and r²SCAN's by 27%. HSE06's changes between metals were off by 17% of the measured changes, within our bar of 50%. HSE06's gap of amorphous InGaZnO₄ is 21% under measured ones, and DD-PBE0's and HISS's are 8 to 9% over."], "members": [{"member": "In:Ga:Zn = 2:1:3, cooled at 10 K/ps", "note": "Over 14 of 14 sites, with a standard error of about 0.07. Hops were searched at 14 sites, which lets a form settle lower.", "r²SCAN": -0.66, "HSE06": -0.78, "DD-PBE0": -1.12, "HISS": -1.16, "HSE06, relaxed": -0.81}, {"member": "In:Ga:Zn = 5:1:3, cooled at 10 K/ps", "note": "Over 11 of 12 sites, with a standard error of about 0.03. Hops were searched at 12 sites, which lets a form settle lower.", "r²SCAN": -0.64, "HSE06": -0.76, "DD-PBE0": -1.08, "HISS": -1.17, "HSE06, relaxed": -0.79}], "agreement": {"margin": 0.1, "all methods": {"on_each_member's_sign": {"agree": 2, "disagree": 0}, "on_each_pair's_order": {"agree": 0, "disagree": 0, "too_close_to_tell": 1}}, "HSE06 against r²SCAN": {"on_each_member's_sign": {"agree": 2, "disagree": 0}, "on_each_pair's_order": {"agree": 0, "disagree": 0, "too_close_to_tell": 1}, "mean_difference": -0.12, "mean_absolute_difference_as_percent_of_the_mean_size": 18.5, "mean_absolute_difference_in_changes_between_members_as_percent_of_their_mean_size": null}, "DD-PBE0 against r²SCAN": {"on_each_member's_sign": {"agree": 2, "disagree": 0}, "on_each_pair's_order": {"agree": 0, "disagree": 0, "too_close_to_tell": 1}, "mean_difference": -0.45, "mean_absolute_difference_as_percent_of_the_mean_size": 69.2, "mean_absolute_difference_in_changes_between_members_as_percent_of_their_mean_size": null}, "HISS against r²SCAN": {"on_each_member's_sign": {"agree": 2, "disagree": 0}, "on_each_pair's_order": {"agree": 0, "disagree": 0, "too_close_to_tell": 1}, "mean_difference": -0.515, "mean_absolute_difference_as_percent_of_the_mean_size": 79.2, "mean_absolute_difference_in_changes_between_members_as_percent_of_their_mean_size": null}, "HSE06, relaxed against r²SCAN": {"on_each_member's_sign": {"agree": 2, "disagree": 0}, "on_each_pair's_order": {"agree": 0, "disagree": 0, "too_close_to_tell": 1}, "mean_difference": -0.15, "mean_absolute_difference_as_percent_of_the_mean_size": 23.1, "mean_absolute_difference_in_changes_between_members_as_percent_of_their_mean_size": null}}}, {"quantity": "the mean over sites of the level (0/−1) from the conduction edge, in eV", "methods_and_checks": ["Plane-wave PAW DFT in our DFT code, in periodic amorphous cells of about 72 metal atoms that a learned potential quenched and r²SCAN relaxed. r²SCAN found the structures, and the hybrids are single points there. DD-PBE0 has 1/ε∞ of exact exchange, and HISS is a double range-separated hybrid. Each site is an O that was chosen at random, apart from its cell's others. \"HSE06, relaxed\" is no single point, but has each structure converged again in HSE06. At each charge DFT relaxed starting structures about the site. Where a first round of those gave a form of the wanted sort, with an even number of electrons, a learned potential proposed more. The lowest form of that sort was taken, which needn't be the lowest in the cell. Where hops were searched, it then settled, step by step, into any lower minimum that it reaches with its charge kept, either over less than 0.2 eV or, if that minimum is no hop away, by a way no higher than its lowest hop. The film wasn't annealed about it. At −2 the added O is an oxide ion like the rest, and is taken to be the one that is left over when all O are matched to the perfect film's sites by the least movement. At 0 two O are bonded, as a peroxide. The first starts lay within about 3.5 Å of the chosen O, and were followed wherever they relaxed to. The charge −1, which has one hole within 4.2 Å of the added O, was searched from their forms. A single hole counts as trapped if two atoms have at least 0.45 of its spin in r²SCAN, by Hirshfeld's moments. r²SCAN tends to spread a hole, and to distort the film too little about it. It may find none where a hybrid would, and the hybrids' single points may bind one too weakly. That, or a missed form, would make the correlation energy U too low. So a hole was also relaxed in HSE06 directly, with the metals pushed back from one O near the defect, and the spin set there. It began from r²SCAN's lowest minimum, or from the form with no hole, and r²SCAN's starts may include its result. In \"HSE06, relaxed\", levels and comparisons between sites take the lower of the two forms, unless that hole went over 4.2 Å away. Where it's over 0.1 eV the lower, those comparisons leave out the other methods' values that involve this charge, as a film's means always do. They leave out those values in every method where HSE06's hole didn't stay at the defect, and r²SCAN's lies over 0.2 eV above one that spread or went elsewhere. A formation energy has the Fermi level at the same method's conduction edge, counts O from ½O₂ at rest, and has Kumagai and Oba's correction for a charge's images. A level (q/q′) is the Fermi level at which those charges' lowest forms tie. Unless they say otherwise, levels are counted from the same method's conduction edge in the perfect cell, with its atoms at rest, so a positive one is in the band. The valence edge is that cell's highest filled level, and a level under it means that the holes would rather be in the band. Two charges' forms may lie at different places, and what is calculated from both then includes the energy of that move. A site that has no such form, as one that traps nothing, has no value. Two sites that lead to one form count once. The methods share their sites, so they can agree on a difference that is only the sites' scatter. At 30 sites of ten such defects in three compositions, r²SCAN's search was repeated with up to twice the starts and other random shakes. Of their 55 forms, 51 kept their energy within 0.05 eV. The other four differed by 0.3 to 0.5 eV (20 to 35% of r²SCAN's mean gap), two each way, so a search can miss a lower form. In cells four times as large, relaxed again in r²SCAN at the lower cutoff and with no new search, 55 formation energies moved by 0.13 eV, and 39 levels by 0.12 (root mean squares; both about 9% of that gap). Those of charged added O, of two holes and of two trapped electrons moved by up to 0.5. At the same structures, 16 r²SCAN levels differed in VASP by 0.04 eV, and 47 formation energies by 0.08 (root mean squares; 3 and 6% of that gap). From each method's conduction edge, 27 two-electron levels of added O, and of N, F or Cl in an O's place, lay on average 0.60 eV higher in r²SCAN than in the RPA with G₀W₀'s edge, and 0.42 higher in HSE06 (20 and 14% of G₀W₀'s gap). DD-PBE0's and HISS's differed from the RPA's by 2 and 4% of it (root mean squares). No energy or level of this defect in an amorphous film was compared with a measurement, so those and their trends with composition are unchecked. We found no sound measured energy of a peroxide of In, Ga or Zn. In crystals, the enthalpies of making Li₂O₂, SrO₂ and BaO₂ from their metals' oxides and O₂ were compared with measured ones, at 298 K and with r²SCAN's harmonic modes. HSE06's were too high by 0.29 eV for each added O (a root mean square; 49% of their size), which misses our bar of 0.2 eV, DD-PBE0's by 49%, HISS's by 41% and r²SCAN's by 27%. HSE06's changes between metals were off by 17% of the measured changes, within our bar of 50%. HSE06's gap of amorphous InGaZnO₄ is 21% under measured ones, and DD-PBE0's and HISS's are 8 to 9% over."], "members": [{"member": "In:Ga:Zn = 2:1:3, cooled at 10 K/ps", "note": "Over 14 of 14 sites, with a standard error of about 0.09. Hops were searched at 14 sites, which lets a form settle lower.", "HSE06, relaxed": -0.38}, {"member": "In:Ga:Zn = 5:1:3, cooled at 10 K/ps", "note": "Over 12 of 12 sites, with a standard error of about 0.05. Hops were searched at 12 sites, which lets a form settle lower.", "HSE06, relaxed": -0.47}]}, {"quantity": "the mean over sites of the level (−1/−2) from the conduction edge, in eV", "methods_and_checks": ["Plane-wave PAW DFT in our DFT code, in periodic amorphous cells of about 72 metal atoms that a learned potential quenched and r²SCAN relaxed. r²SCAN found the structures, and the hybrids are single points there. DD-PBE0 has 1/ε∞ of exact exchange, and HISS is a double range-separated hybrid. Each site is an O that was chosen at random, apart from its cell's others. \"HSE06, relaxed\" is no single point, but has each structure converged again in HSE06. At each charge DFT relaxed starting structures about the site. Where a first round of those gave a form of the wanted sort, with an even number of electrons, a learned potential proposed more. The lowest form of that sort was taken, which needn't be the lowest in the cell. Where hops were searched, it then settled, step by step, into any lower minimum that it reaches with its charge kept, either over less than 0.2 eV or, if that minimum is no hop away, by a way no higher than its lowest hop. The film wasn't annealed about it. At −2 the added O is an oxide ion like the rest, and is taken to be the one that is left over when all O are matched to the perfect film's sites by the least movement. At 0 two O are bonded, as a peroxide. The first starts lay within about 3.5 Å of the chosen O, and were followed wherever they relaxed to. The charge −1, which has one hole within 4.2 Å of the added O, was searched from their forms. A single hole counts as trapped if two atoms have at least 0.45 of its spin in r²SCAN, by Hirshfeld's moments. r²SCAN tends to spread a hole, and to distort the film too little about it. It may find none where a hybrid would, and the hybrids' single points may bind one too weakly. That, or a missed form, would make the correlation energy U too low. So a hole was also relaxed in HSE06 directly, with the metals pushed back from one O near the defect, and the spin set there. It began from r²SCAN's lowest minimum, or from the form with no hole, and r²SCAN's starts may include its result. In \"HSE06, relaxed\", levels and comparisons between sites take the lower of the two forms, unless that hole went over 4.2 Å away. Where it's over 0.1 eV the lower, those comparisons leave out the other methods' values that involve this charge, as a film's means always do. They leave out those values in every method where HSE06's hole didn't stay at the defect, and r²SCAN's lies over 0.2 eV above one that spread or went elsewhere. A formation energy has the Fermi level at the same method's conduction edge, counts O from ½O₂ at rest, and has Kumagai and Oba's correction for a charge's images. A level (q/q′) is the Fermi level at which those charges' lowest forms tie. Unless they say otherwise, levels are counted from the same method's conduction edge in the perfect cell, with its atoms at rest, so a positive one is in the band. The valence edge is that cell's highest filled level, and a level under it means that the holes would rather be in the band. Two charges' forms may lie at different places, and what is calculated from both then includes the energy of that move. A site that has no such form, as one that traps nothing, has no value. Two sites that lead to one form count once. The methods share their sites, so they can agree on a difference that is only the sites' scatter. At 30 sites of ten such defects in three compositions, r²SCAN's search was repeated with up to twice the starts and other random shakes. Of their 55 forms, 51 kept their energy within 0.05 eV. The other four differed by 0.3 to 0.5 eV (20 to 35% of r²SCAN's mean gap), two each way, so a search can miss a lower form. In cells four times as large, relaxed again in r²SCAN at the lower cutoff and with no new search, 55 formation energies moved by 0.13 eV, and 39 levels by 0.12 (root mean squares; both about 9% of that gap). Those of charged added O, of two holes and of two trapped electrons moved by up to 0.5. At the same structures, 16 r²SCAN levels differed in VASP by 0.04 eV, and 47 formation energies by 0.08 (root mean squares; 3 and 6% of that gap). From each method's conduction edge, 27 two-electron levels of added O, and of N, F or Cl in an O's place, lay on average 0.60 eV higher in r²SCAN than in the RPA with G₀W₀'s edge, and 0.42 higher in HSE06 (20 and 14% of G₀W₀'s gap). DD-PBE0's and HISS's differed from the RPA's by 2 and 4% of it (root mean squares). No energy or level of this defect in an amorphous film was compared with a measurement, so those and their trends with composition are unchecked. We found no sound measured energy of a peroxide of In, Ga or Zn. In crystals, the enthalpies of making Li₂O₂, SrO₂ and BaO₂ from their metals' oxides and O₂ were compared with measured ones, at 298 K and with r²SCAN's harmonic modes. HSE06's were too high by 0.29 eV for each added O (a root mean square; 49% of their size), which misses our bar of 0.2 eV, DD-PBE0's by 49%, HISS's by 41% and r²SCAN's by 27%. HSE06's changes between metals were off by 17% of the measured changes, within our bar of 50%. HSE06's gap of amorphous InGaZnO₄ is 21% under measured ones, and DD-PBE0's and HISS's are 8 to 9% over."], "members": [{"member": "In:Ga:Zn = 2:1:3, cooled at 10 K/ps", "note": "Over 13 of 14 sites, with a standard error of about 0.07. Hops were searched at 14 sites, which lets a form settle lower.", "HSE06, relaxed": -1.21}, {"member": "In:Ga:Zn = 5:1:3, cooled at 10 K/ps", "note": "Over 10 of 12 sites, with a standard error of about 0.07. Hops were searched at 12 sites, which lets a form settle lower.", "HSE06, relaxed": -1.1}]}, {"quantity": "the mean over sites of the level (0/−2) over the valence edge, in eV", "methods_and_checks": ["Plane-wave PAW DFT in our DFT code, in periodic amorphous cells of about 72 metal atoms that a learned potential quenched and r²SCAN relaxed. r²SCAN found the structures, and the hybrids are single points there. DD-PBE0 has 1/ε∞ of exact exchange, and HISS is a double range-separated hybrid. Each site is an O that was chosen at random, apart from its cell's others. \"HSE06, relaxed\" is no single point, but has each structure converged again in HSE06. At each charge DFT relaxed starting structures about the site. Where a first round of those gave a form of the wanted sort, with an even number of electrons, a learned potential proposed more. The lowest form of that sort was taken, which needn't be the lowest in the cell. Where hops were searched, it then settled, step by step, into any lower minimum that it reaches with its charge kept, either over less than 0.2 eV or, if that minimum is no hop away, by a way no higher than its lowest hop. The film wasn't annealed about it. At −2 the added O is an oxide ion like the rest, and is taken to be the one that is left over when all O are matched to the perfect film's sites by the least movement. At 0 two O are bonded, as a peroxide. The first starts lay within about 3.5 Å of the chosen O, and were followed wherever they relaxed to. The charge −1, which has one hole within 4.2 Å of the added O, was searched from their forms. A single hole counts as trapped if two atoms have at least 0.45 of its spin in r²SCAN, by Hirshfeld's moments. r²SCAN tends to spread a hole, and to distort the film too little about it. It may find none where a hybrid would, and the hybrids' single points may bind one too weakly. That, or a missed form, would make the correlation energy U too low. So a hole was also relaxed in HSE06 directly, with the metals pushed back from one O near the defect, and the spin set there. It began from r²SCAN's lowest minimum, or from the form with no hole, and r²SCAN's starts may include its result. In \"HSE06, relaxed\", levels and comparisons between sites take the lower of the two forms, unless that hole went over 4.2 Å away. Where it's over 0.1 eV the lower, those comparisons leave out the other methods' values that involve this charge, as a film's means always do. They leave out those values in every method where HSE06's hole didn't stay at the defect, and r²SCAN's lies over 0.2 eV above one that spread or went elsewhere. A formation energy has the Fermi level at the same method's conduction edge, counts O from ½O₂ at rest, and has Kumagai and Oba's correction for a charge's images. A level (q/q′) is the Fermi level at which those charges' lowest forms tie. Unless they say otherwise, levels are counted from the same method's conduction edge in the perfect cell, with its atoms at rest, so a positive one is in the band. The valence edge is that cell's highest filled level, and a level under it means that the holes would rather be in the band. Two charges' forms may lie at different places, and what is calculated from both then includes the energy of that move. A site that has no such form, as one that traps nothing, has no value. Two sites that lead to one form count once. The methods share their sites, so they can agree on a difference that is only the sites' scatter. At 30 sites of ten such defects in three compositions, r²SCAN's search was repeated with up to twice the starts and other random shakes. Of their 55 forms, 51 kept their energy within 0.05 eV. The other four differed by 0.3 to 0.5 eV (20 to 35% of r²SCAN's mean gap), two each way, so a search can miss a lower form. In cells four times as large, relaxed again in r²SCAN at the lower cutoff and with no new search, 55 formation energies moved by 0.13 eV, and 39 levels by 0.12 (root mean squares; both about 9% of that gap). Those of charged added O, of two holes and of two trapped electrons moved by up to 0.5. At the same structures, 16 r²SCAN levels differed in VASP by 0.04 eV, and 47 formation energies by 0.08 (root mean squares; 3 and 6% of that gap). From each method's conduction edge, 27 two-electron levels of added O, and of N, F or Cl in an O's place, lay on average 0.60 eV higher in r²SCAN than in the RPA with G₀W₀'s edge, and 0.42 higher in HSE06 (20 and 14% of G₀W₀'s gap). DD-PBE0's and HISS's differed from the RPA's by 2 and 4% of it (root mean squares). No energy or level of this defect in an amorphous film was compared with a measurement, so those and their trends with composition are unchecked. We found no sound measured energy of a peroxide of In, Ga or Zn. In crystals, the enthalpies of making Li₂O₂, SrO₂ and BaO₂ from their metals' oxides and O₂ were compared with measured ones, at 298 K and with r²SCAN's harmonic modes. HSE06's were too high by 0.29 eV for each added O (a root mean square; 49% of their size), which misses our bar of 0.2 eV, DD-PBE0's by 49%, HISS's by 41% and r²SCAN's by 27%. HSE06's changes between metals were off by 17% of the measured changes, within our bar of 50%. HSE06's gap of amorphous InGaZnO₄ is 21% under measured ones, and DD-PBE0's and HISS's are 8 to 9% over."], "members": [{"member": "In:Ga:Zn = 2:1:3, cooled at 10 K/ps", "note": "Over 14 of 14 sites, with a standard error of about 0.06. Hops were searched at 14 sites, which lets a form settle lower.", "r²SCAN": 0.42, "HSE06": 1.41, "DD-PBE0": 1.86, "HISS": 1.93, "HSE06, relaxed": 1.44}, {"member": "In:Ga:Zn = 5:1:3, cooled at 10 K/ps", "note": "Over 11 of 12 sites, with a standard error of about 0.05. Hops were searched at 12 sites, which lets a form settle lower.", "r²SCAN": 0.44, "HSE06": 1.38, "DD-PBE0": 1.79, "HISS": 1.88, "HSE06, relaxed": 1.39}], "agreement": {"margin": 0.09, "all methods": {"on_each_member's_sign": {"agree": 2, "disagree": 0}, "on_each_pair's_order": {"agree": 0, "disagree": 0, "too_close_to_tell": 1}}, "HSE06 against r²SCAN": {"on_each_member's_sign": {"agree": 2, "disagree": 0}, "on_each_pair's_order": {"agree": 0, "disagree": 0, "too_close_to_tell": 1}, "mean_difference": 0.965, "mean_absolute_difference_as_percent_of_the_mean_size": 224.4, "mean_absolute_difference_in_changes_between_members_as_percent_of_their_mean_size": null}, "DD-PBE0 against r²SCAN": {"on_each_member's_sign": {"agree": 2, "disagree": 0}, "on_each_pair's_order": {"agree": 0, "disagree": 0, "too_close_to_tell": 1}, "mean_difference": 1.4, "mean_absolute_difference_as_percent_of_the_mean_size": 324.4, "mean_absolute_difference_in_changes_between_members_as_percent_of_their_mean_size": null}, "HISS against r²SCAN": {"on_each_member's_sign": {"agree": 2, "disagree": 0}, "on_each_pair's_order": {"agree": 0, "disagree": 0, "too_close_to_tell": 1}, "mean_difference": 1.48, "mean_absolute_difference_as_percent_of_the_mean_size": 343.0, "mean_absolute_difference_in_changes_between_members_as_percent_of_their_mean_size": null}, "HSE06, relaxed against r²SCAN": {"on_each_member's_sign": {"agree": 2, "disagree": 0}, "on_each_pair's_order": {"agree": 0, "disagree": 0, "too_close_to_tell": 1}, "mean_difference": 0.985, "mean_absolute_difference_as_percent_of_the_mean_size": 229.1, "mean_absolute_difference_in_changes_between_members_as_percent_of_their_mean_size": null}}}, {"quantity": "the mean over sites of the level (0/−1) over the valence edge, in eV", "methods_and_checks": ["Plane-wave PAW DFT in our DFT code, in periodic amorphous cells of about 72 metal atoms that a learned potential quenched and r²SCAN relaxed. r²SCAN found the structures, and the hybrids are single points there. DD-PBE0 has 1/ε∞ of exact exchange, and HISS is a double range-separated hybrid. Each site is an O that was chosen at random, apart from its cell's others. \"HSE06, relaxed\" is no single point, but has each structure converged again in HSE06. At each charge DFT relaxed starting structures about the site. Where a first round of those gave a form of the wanted sort, with an even number of electrons, a learned potential proposed more. The lowest form of that sort was taken, which needn't be the lowest in the cell. Where hops were searched, it then settled, step by step, into any lower minimum that it reaches with its charge kept, either over less than 0.2 eV or, if that minimum is no hop away, by a way no higher than its lowest hop. The film wasn't annealed about it. At −2 the added O is an oxide ion like the rest, and is taken to be the one that is left over when all O are matched to the perfect film's sites by the least movement. At 0 two O are bonded, as a peroxide. The first starts lay within about 3.5 Å of the chosen O, and were followed wherever they relaxed to. The charge −1, which has one hole within 4.2 Å of the added O, was searched from their forms. A single hole counts as trapped if two atoms have at least 0.45 of its spin in r²SCAN, by Hirshfeld's moments. r²SCAN tends to spread a hole, and to distort the film too little about it. It may find none where a hybrid would, and the hybrids' single points may bind one too weakly. That, or a missed form, would make the correlation energy U too low. So a hole was also relaxed in HSE06 directly, with the metals pushed back from one O near the defect, and the spin set there. It began from r²SCAN's lowest minimum, or from the form with no hole, and r²SCAN's starts may include its result. In \"HSE06, relaxed\", levels and comparisons between sites take the lower of the two forms, unless that hole went over 4.2 Å away. Where it's over 0.1 eV the lower, those comparisons leave out the other methods' values that involve this charge, as a film's means always do. They leave out those values in every method where HSE06's hole didn't stay at the defect, and r²SCAN's lies over 0.2 eV above one that spread or went elsewhere. A formation energy has the Fermi level at the same method's conduction edge, counts O from ½O₂ at rest, and has Kumagai and Oba's correction for a charge's images. A level (q/q′) is the Fermi level at which those charges' lowest forms tie. Unless they say otherwise, levels are counted from the same method's conduction edge in the perfect cell, with its atoms at rest, so a positive one is in the band. The valence edge is that cell's highest filled level, and a level under it means that the holes would rather be in the band. Two charges' forms may lie at different places, and what is calculated from both then includes the energy of that move. A site that has no such form, as one that traps nothing, has no value. Two sites that lead to one form count once. The methods share their sites, so they can agree on a difference that is only the sites' scatter. At 30 sites of ten such defects in three compositions, r²SCAN's search was repeated with up to twice the starts and other random shakes. Of their 55 forms, 51 kept their energy within 0.05 eV. The other four differed by 0.3 to 0.5 eV (20 to 35% of r²SCAN's mean gap), two each way, so a search can miss a lower form. In cells four times as large, relaxed again in r²SCAN at the lower cutoff and with no new search, 55 formation energies moved by 0.13 eV, and 39 levels by 0.12 (root mean squares; both about 9% of that gap). Those of charged added O, of two holes and of two trapped electrons moved by up to 0.5. At the same structures, 16 r²SCAN levels differed in VASP by 0.04 eV, and 47 formation energies by 0.08 (root mean squares; 3 and 6% of that gap). From each method's conduction edge, 27 two-electron levels of added O, and of N, F or Cl in an O's place, lay on average 0.60 eV higher in r²SCAN than in the RPA with G₀W₀'s edge, and 0.42 higher in HSE06 (20 and 14% of G₀W₀'s gap). DD-PBE0's and HISS's differed from the RPA's by 2 and 4% of it (root mean squares). No energy or level of this defect in an amorphous film was compared with a measurement, so those and their trends with composition are unchecked. We found no sound measured energy of a peroxide of In, Ga or Zn. In crystals, the enthalpies of making Li₂O₂, SrO₂ and BaO₂ from their metals' oxides and O₂ were compared with measured ones, at 298 K and with r²SCAN's harmonic modes. HSE06's were too high by 0.29 eV for each added O (a root mean square; 49% of their size), which misses our bar of 0.2 eV, DD-PBE0's by 49%, HISS's by 41% and r²SCAN's by 27%. HSE06's changes between metals were off by 17% of the measured changes, within our bar of 50%. HSE06's gap of amorphous InGaZnO₄ is 21% under measured ones, and DD-PBE0's and HISS's are 8 to 9% over."], "members": [{"member": "In:Ga:Zn = 2:1:3, cooled at 10 K/ps", "note": "Over 14 of 14 sites, with a standard error of about 0.09. Hops were searched at 14 sites, which lets a form settle lower.", "HSE06, relaxed": 1.87}, {"member": "In:Ga:Zn = 5:1:3, cooled at 10 K/ps", "note": "Over 12 of 12 sites, with a standard error of about 0.06. Hops were searched at 12 sites, which lets a form settle lower.", "HSE06, relaxed": 1.71}]}, {"quantity": "the mean over sites of the level (−1/−2) over the valence edge, in eV", "methods_and_checks": ["Plane-wave PAW DFT in our DFT code, in periodic amorphous cells of about 72 metal atoms that a learned potential quenched and r²SCAN relaxed. r²SCAN found the structures, and the hybrids are single points there. DD-PBE0 has 1/ε∞ of exact exchange, and HISS is a double range-separated hybrid. Each site is an O that was chosen at random, apart from its cell's others. \"HSE06, relaxed\" is no single point, but has each structure converged again in HSE06. At each charge DFT relaxed starting structures about the site. Where a first round of those gave a form of the wanted sort, with an even number of electrons, a learned potential proposed more. The lowest form of that sort was taken, which needn't be the lowest in the cell. Where hops were searched, it then settled, step by step, into any lower minimum that it reaches with its charge kept, either over less than 0.2 eV or, if that minimum is no hop away, by a way no higher than its lowest hop. The film wasn't annealed about it. At −2 the added O is an oxide ion like the rest, and is taken to be the one that is left over when all O are matched to the perfect film's sites by the least movement. At 0 two O are bonded, as a peroxide. The first starts lay within about 3.5 Å of the chosen O, and were followed wherever they relaxed to. The charge −1, which has one hole within 4.2 Å of the added O, was searched from their forms. A single hole counts as trapped if two atoms have at least 0.45 of its spin in r²SCAN, by Hirshfeld's moments. r²SCAN tends to spread a hole, and to distort the film too little about it. It may find none where a hybrid would, and the hybrids' single points may bind one too weakly. That, or a missed form, would make the correlation energy U too low. So a hole was also relaxed in HSE06 directly, with the metals pushed back from one O near the defect, and the spin set there. It began from r²SCAN's lowest minimum, or from the form with no hole, and r²SCAN's starts may include its result. In \"HSE06, relaxed\", levels and comparisons between sites take the lower of the two forms, unless that hole went over 4.2 Å away. Where it's over 0.1 eV the lower, those comparisons leave out the other methods' values that involve this charge, as a film's means always do. They leave out those values in every method where HSE06's hole didn't stay at the defect, and r²SCAN's lies over 0.2 eV above one that spread or went elsewhere. A formation energy has the Fermi level at the same method's conduction edge, counts O from ½O₂ at rest, and has Kumagai and Oba's correction for a charge's images. A level (q/q′) is the Fermi level at which those charges' lowest forms tie. Unless they say otherwise, levels are counted from the same method's conduction edge in the perfect cell, with its atoms at rest, so a positive one is in the band. The valence edge is that cell's highest filled level, and a level under it means that the holes would rather be in the band. Two charges' forms may lie at different places, and what is calculated from both then includes the energy of that move. A site that has no such form, as one that traps nothing, has no value. Two sites that lead to one form count once. The methods share their sites, so they can agree on a difference that is only the sites' scatter. At 30 sites of ten such defects in three compositions, r²SCAN's search was repeated with up to twice the starts and other random shakes. Of their 55 forms, 51 kept their energy within 0.05 eV. The other four differed by 0.3 to 0.5 eV (20 to 35% of r²SCAN's mean gap), two each way, so a search can miss a lower form. In cells four times as large, relaxed again in r²SCAN at the lower cutoff and with no new search, 55 formation energies moved by 0.13 eV, and 39 levels by 0.12 (root mean squares; both about 9% of that gap). Those of charged added O, of two holes and of two trapped electrons moved by up to 0.5. At the same structures, 16 r²SCAN levels differed in VASP by 0.04 eV, and 47 formation energies by 0.08 (root mean squares; 3 and 6% of that gap). From each method's conduction edge, 27 two-electron levels of added O, and of N, F or Cl in an O's place, lay on average 0.60 eV higher in r²SCAN than in the RPA with G₀W₀'s edge, and 0.42 higher in HSE06 (20 and 14% of G₀W₀'s gap). DD-PBE0's and HISS's differed from the RPA's by 2 and 4% of it (root mean squares). No energy or level of this defect in an amorphous film was compared with a measurement, so those and their trends with composition are unchecked. We found no sound measured energy of a peroxide of In, Ga or Zn. In crystals, the enthalpies of making Li₂O₂, SrO₂ and BaO₂ from their metals' oxides and O₂ were compared with measured ones, at 298 K and with r²SCAN's harmonic modes. HSE06's were too high by 0.29 eV for each added O (a root mean square; 49% of their size), which misses our bar of 0.2 eV, DD-PBE0's by 49%, HISS's by 41% and r²SCAN's by 27%. HSE06's changes between metals were off by 17% of the measured changes, within our bar of 50%. HSE06's gap of amorphous InGaZnO₄ is 21% under measured ones, and DD-PBE0's and HISS's are 8 to 9% over."], "members": [{"member": "In:Ga:Zn = 2:1:3, cooled at 10 K/ps", "note": "Over 13 of 14 sites, with a standard error of about 0.06. Hops were searched at 14 sites, which lets a form settle lower.", "HSE06, relaxed": 1.03}, {"member": "In:Ga:Zn = 5:1:3, cooled at 10 K/ps", "note": "Over 10 of 12 sites, with a standard error of about 0.08. Hops were searched at 12 sites, which lets a form settle lower.", "HSE06, relaxed": 1.08}]}, {"quantity": "the mean over sites of the correlation energy U, which is the second electron's level less the first's, in eV", "methods_and_checks": ["Plane-wave PAW DFT in our DFT code, in periodic amorphous cells of about 72 metal atoms that a learned potential quenched and r²SCAN relaxed. r²SCAN found the structures, and the hybrids are single points there. DD-PBE0 has 1/ε∞ of exact exchange, and HISS is a double range-separated hybrid. Each site is an O that was chosen at random, apart from its cell's others. \"HSE06, relaxed\" is no single point, but has each structure converged again in HSE06. At each charge DFT relaxed starting structures about the site. Where a first round of those gave a form of the wanted sort, with an even number of electrons, a learned potential proposed more. The lowest form of that sort was taken, which needn't be the lowest in the cell. Where hops were searched, it then settled, step by step, into any lower minimum that it reaches with its charge kept, either over less than 0.2 eV or, if that minimum is no hop away, by a way no higher than its lowest hop. The film wasn't annealed about it. At −2 the added O is an oxide ion like the rest, and is taken to be the one that is left over when all O are matched to the perfect film's sites by the least movement. At 0 two O are bonded, as a peroxide. The first starts lay within about 3.5 Å of the chosen O, and were followed wherever they relaxed to. The charge −1, which has one hole within 4.2 Å of the added O, was searched from their forms. A single hole counts as trapped if two atoms have at least 0.45 of its spin in r²SCAN, by Hirshfeld's moments. r²SCAN tends to spread a hole, and to distort the film too little about it. It may find none where a hybrid would, and the hybrids' single points may bind one too weakly. That, or a missed form, would make the correlation energy U too low. So a hole was also relaxed in HSE06 directly, with the metals pushed back from one O near the defect, and the spin set there. It began from r²SCAN's lowest minimum, or from the form with no hole, and r²SCAN's starts may include its result. In \"HSE06, relaxed\", levels and comparisons between sites take the lower of the two forms, unless that hole went over 4.2 Å away. Where it's over 0.1 eV the lower, those comparisons leave out the other methods' values that involve this charge, as a film's means always do. They leave out those values in every method where HSE06's hole didn't stay at the defect, and r²SCAN's lies over 0.2 eV above one that spread or went elsewhere. A formation energy has the Fermi level at the same method's conduction edge, counts O from ½O₂ at rest, and has Kumagai and Oba's correction for a charge's images. A level (q/q′) is the Fermi level at which those charges' lowest forms tie. Unless they say otherwise, levels are counted from the same method's conduction edge in the perfect cell, with its atoms at rest, so a positive one is in the band. The valence edge is that cell's highest filled level, and a level under it means that the holes would rather be in the band. Two charges' forms may lie at different places, and what is calculated from both then includes the energy of that move. A site that has no such form, as one that traps nothing, has no value. Two sites that lead to one form count once. The methods share their sites, so they can agree on a difference that is only the sites' scatter. At 30 sites of ten such defects in three compositions, r²SCAN's search was repeated with up to twice the starts and other random shakes. Of their 55 forms, 51 kept their energy within 0.05 eV. The other four differed by 0.3 to 0.5 eV (20 to 35% of r²SCAN's mean gap), two each way, so a search can miss a lower form. In cells four times as large, relaxed again in r²SCAN at the lower cutoff and with no new search, 55 formation energies moved by 0.13 eV, and 39 levels by 0.12 (root mean squares; both about 9% of that gap). Those of charged added O, of two holes and of two trapped electrons moved by up to 0.5. At the same structures, 16 r²SCAN levels differed in VASP by 0.04 eV, and 47 formation energies by 0.08 (root mean squares; 3 and 6% of that gap). From each method's conduction edge, 27 two-electron levels of added O, and of N, F or Cl in an O's place, lay on average 0.60 eV higher in r²SCAN than in the RPA with G₀W₀'s edge, and 0.42 higher in HSE06 (20 and 14% of G₀W₀'s gap). DD-PBE0's and HISS's differed from the RPA's by 2 and 4% of it (root mean squares). No energy or level of this defect in an amorphous film was compared with a measurement, so those and their trends with composition are unchecked. We found no sound measured energy of a peroxide of In, Ga or Zn. In crystals, the enthalpies of making Li₂O₂, SrO₂ and BaO₂ from their metals' oxides and O₂ were compared with measured ones, at 298 K and with r²SCAN's harmonic modes. HSE06's were too high by 0.29 eV for each added O (a root mean square; 49% of their size), which misses our bar of 0.2 eV, DD-PBE0's by 49%, HISS's by 41% and r²SCAN's by 27%. HSE06's changes between metals were off by 17% of the measured changes, within our bar of 50%. HSE06's gap of amorphous InGaZnO₄ is 21% under measured ones, and DD-PBE0's and HISS's are 8 to 9% over."], "members": [{"member": "In:Ga:Zn = 2:1:3, cooled at 10 K/ps", "note": "Over 14 of 14 sites, with a standard error of about 0.09. Hops were searched at 14 sites, which lets a form settle lower.", "HSE06, relaxed": -0.86}, {"member": "In:Ga:Zn = 5:1:3, cooled at 10 K/ps", "note": "Over 11 of 12 sites, with a standard error of about 0.10. Hops were searched at 12 sites, which lets a form settle lower.", "HSE06, relaxed": -0.62}]}, {"quantity": "the mean over sites of the formation energy at charge 0, in eV", "methods_and_checks": ["Plane-wave PAW DFT in our DFT code, in periodic amorphous cells of about 72 metal atoms that a learned potential quenched and r²SCAN relaxed. r²SCAN found the structures, and the hybrids are single points there. DD-PBE0 has 1/ε∞ of exact exchange, and HISS is a double range-separated hybrid. Each site is an O that was chosen at random, apart from its cell's others. \"HSE06, relaxed\" is no single point, but has each structure converged again in HSE06. At each charge DFT relaxed starting structures about the site. Where a first round of those gave a form of the wanted sort, with an even number of electrons, a learned potential proposed more. The lowest form of that sort was taken, which needn't be the lowest in the cell. Where hops were searched, it then settled, step by step, into any lower minimum that it reaches with its charge kept, either over less than 0.2 eV or, if that minimum is no hop away, by a way no higher than its lowest hop. The film wasn't annealed about it. At −2 the added O is an oxide ion like the rest, and is taken to be the one that is left over when all O are matched to the perfect film's sites by the least movement. At 0 two O are bonded, as a peroxide. The first starts lay within about 3.5 Å of the chosen O, and were followed wherever they relaxed to. The charge −1, which has one hole within 4.2 Å of the added O, was searched from their forms. A single hole counts as trapped if two atoms have at least 0.45 of its spin in r²SCAN, by Hirshfeld's moments. r²SCAN tends to spread a hole, and to distort the film too little about it. It may find none where a hybrid would, and the hybrids' single points may bind one too weakly. That, or a missed form, would make the correlation energy U too low. So a hole was also relaxed in HSE06 directly, with the metals pushed back from one O near the defect, and the spin set there. It began from r²SCAN's lowest minimum, or from the form with no hole, and r²SCAN's starts may include its result. In \"HSE06, relaxed\", levels and comparisons between sites take the lower of the two forms, unless that hole went over 4.2 Å away. Where it's over 0.1 eV the lower, those comparisons leave out the other methods' values that involve this charge, as a film's means always do. They leave out those values in every method where HSE06's hole didn't stay at the defect, and r²SCAN's lies over 0.2 eV above one that spread or went elsewhere. A formation energy has the Fermi level at the same method's conduction edge, counts O from ½O₂ at rest, and has Kumagai and Oba's correction for a charge's images. A level (q/q′) is the Fermi level at which those charges' lowest forms tie. Unless they say otherwise, levels are counted from the same method's conduction edge in the perfect cell, with its atoms at rest, so a positive one is in the band. The valence edge is that cell's highest filled level, and a level under it means that the holes would rather be in the band. Two charges' forms may lie at different places, and what is calculated from both then includes the energy of that move. A site that has no such form, as one that traps nothing, has no value. Two sites that lead to one form count once. The methods share their sites, so they can agree on a difference that is only the sites' scatter. At 30 sites of ten such defects in three compositions, r²SCAN's search was repeated with up to twice the starts and other random shakes. Of their 55 forms, 51 kept their energy within 0.05 eV. The other four differed by 0.3 to 0.5 eV (20 to 35% of r²SCAN's mean gap), two each way, so a search can miss a lower form. In cells four times as large, relaxed again in r²SCAN at the lower cutoff and with no new search, 55 formation energies moved by 0.13 eV, and 39 levels by 0.12 (root mean squares; both about 9% of that gap). Those of charged added O, of two holes and of two trapped electrons moved by up to 0.5. At the same structures, 16 r²SCAN levels differed in VASP by 0.04 eV, and 47 formation energies by 0.08 (root mean squares; 3 and 6% of that gap). From each method's conduction edge, 27 two-electron levels of added O, and of N, F or Cl in an O's place, lay on average 0.60 eV higher in r²SCAN than in the RPA with G₀W₀'s edge, and 0.42 higher in HSE06 (20 and 14% of G₀W₀'s gap). DD-PBE0's and HISS's differed from the RPA's by 2 and 4% of it (root mean squares). No energy or level of this defect in an amorphous film was compared with a measurement, so those and their trends with composition are unchecked. We found no sound measured energy of a peroxide of In, Ga or Zn. In crystals, the enthalpies of making Li₂O₂, SrO₂ and BaO₂ from their metals' oxides and O₂ were compared with measured ones, at 298 K and with r²SCAN's harmonic modes. HSE06's were too high by 0.29 eV for each added O (a root mean square; 49% of their size), which misses our bar of 0.2 eV, DD-PBE0's by 49%, HISS's by 41% and r²SCAN's by 27%. HSE06's changes between metals were off by 17% of the measured changes, within our bar of 50%. HSE06's gap of amorphous InGaZnO₄ is 21% under measured ones, and DD-PBE0's and HISS's are 8 to 9% over."], "members": [{"member": "In:Ga:Zn = 2:1:3, cooled at 10 K/ps", "note": "Over 14 of 14 sites, with a standard error of about 0.07. Hops were searched at 14 sites, which lets a form settle lower.", "r²SCAN": 0.61, "HSE06": 0.76, "DD-PBE0": 0.74, "HISS": 0.61, "HSE06, relaxed": 0.75}, {"member": "In:Ga:Zn = 5:1:3, cooled at 10 K/ps", "note": "Over 12 of 12 sites, with a standard error of about 0.06. Hops were searched at 12 sites, which lets a form settle lower.", "r²SCAN": 0.71, "HSE06": 0.88, "DD-PBE0": 0.87, "HISS": 0.78, "HSE06, relaxed": 0.87}], "agreement": {"margin": 0.1, "all methods": {"on_each_member's_sign": {"agree": 2, "disagree": 0}, "on_each_pair's_order": {"agree": 0, "disagree": 0, "too_close_to_tell": 1}}, "HSE06 against r²SCAN": {"on_each_member's_sign": {"agree": 2, "disagree": 0}, "on_each_pair's_order": {"agree": 0, "disagree": 0, "too_close_to_tell": 1}, "mean_difference": 0.16, "mean_absolute_difference_as_percent_of_the_mean_size": 24.2, "mean_absolute_difference_in_changes_between_members_as_percent_of_their_mean_size": null}, "DD-PBE0 against r²SCAN": {"on_each_member's_sign": {"agree": 2, "disagree": 0}, "on_each_pair's_order": {"agree": 0, "disagree": 0, "too_close_to_tell": 1}, "mean_difference": 0.145, "mean_absolute_difference_as_percent_of_the_mean_size": 22.0, "mean_absolute_difference_in_changes_between_members_as_percent_of_their_mean_size": null}, "HISS against r²SCAN": {"on_each_member's_sign": {"agree": 2, "disagree": 0}, "on_each_pair's_order": {"agree": 0, "disagree": 0, "too_close_to_tell": 1}, "mean_difference": 0.035, "mean_absolute_difference_as_percent_of_the_mean_size": 5.3, "mean_absolute_difference_in_changes_between_members_as_percent_of_their_mean_size": null}, "HSE06, relaxed against r²SCAN": {"on_each_member's_sign": {"agree": 2, "disagree": 0}, "on_each_pair's_order": {"agree": 0, "disagree": 0, "too_close_to_tell": 1}, "mean_difference": 0.15, "mean_absolute_difference_as_percent_of_the_mean_size": 22.7, "mean_absolute_difference_in_changes_between_members_as_percent_of_their_mean_size": null}}}, {"quantity": "the mean over sites of the formation energy at charge −1, in eV", "methods_and_checks": ["Plane-wave PAW DFT in our DFT code, in periodic amorphous cells of about 72 metal atoms that a learned potential quenched and r²SCAN relaxed. r²SCAN found the structures, and the hybrids are single points there. DD-PBE0 has 1/ε∞ of exact exchange, and HISS is a double range-separated hybrid. Each site is an O that was chosen at random, apart from its cell's others. \"HSE06, relaxed\" is no single point, but has each structure converged again in HSE06. At each charge DFT relaxed starting structures about the site. Where a first round of those gave a form of the wanted sort, with an even number of electrons, a learned potential proposed more. The lowest form of that sort was taken, which needn't be the lowest in the cell. Where hops were searched, it then settled, step by step, into any lower minimum that it reaches with its charge kept, either over less than 0.2 eV or, if that minimum is no hop away, by a way no higher than its lowest hop. The film wasn't annealed about it. At −2 the added O is an oxide ion like the rest, and is taken to be the one that is left over when all O are matched to the perfect film's sites by the least movement. At 0 two O are bonded, as a peroxide. The first starts lay within about 3.5 Å of the chosen O, and were followed wherever they relaxed to. The charge −1, which has one hole within 4.2 Å of the added O, was searched from their forms. A single hole counts as trapped if two atoms have at least 0.45 of its spin in r²SCAN, by Hirshfeld's moments. r²SCAN tends to spread a hole, and to distort the film too little about it. It may find none where a hybrid would, and the hybrids' single points may bind one too weakly. That, or a missed form, would make the correlation energy U too low. So a hole was also relaxed in HSE06 directly, with the metals pushed back from one O near the defect, and the spin set there. It began from r²SCAN's lowest minimum, or from the form with no hole, and r²SCAN's starts may include its result. In \"HSE06, relaxed\", levels and comparisons between sites take the lower of the two forms, unless that hole went over 4.2 Å away. Where it's over 0.1 eV the lower, those comparisons leave out the other methods' values that involve this charge, as a film's means always do. They leave out those values in every method where HSE06's hole didn't stay at the defect, and r²SCAN's lies over 0.2 eV above one that spread or went elsewhere. A formation energy has the Fermi level at the same method's conduction edge, counts O from ½O₂ at rest, and has Kumagai and Oba's correction for a charge's images. A level (q/q′) is the Fermi level at which those charges' lowest forms tie. Unless they say otherwise, levels are counted from the same method's conduction edge in the perfect cell, with its atoms at rest, so a positive one is in the band. The valence edge is that cell's highest filled level, and a level under it means that the holes would rather be in the band. Two charges' forms may lie at different places, and what is calculated from both then includes the energy of that move. A site that has no such form, as one that traps nothing, has no value. Two sites that lead to one form count once. The methods share their sites, so they can agree on a difference that is only the sites' scatter. At 30 sites of ten such defects in three compositions, r²SCAN's search was repeated with up to twice the starts and other random shakes. Of their 55 forms, 51 kept their energy within 0.05 eV. The other four differed by 0.3 to 0.5 eV (20 to 35% of r²SCAN's mean gap), two each way, so a search can miss a lower form. In cells four times as large, relaxed again in r²SCAN at the lower cutoff and with no new search, 55 formation energies moved by 0.13 eV, and 39 levels by 0.12 (root mean squares; both about 9% of that gap). Those of charged added O, of two holes and of two trapped electrons moved by up to 0.5. At the same structures, 16 r²SCAN levels differed in VASP by 0.04 eV, and 47 formation energies by 0.08 (root mean squares; 3 and 6% of that gap). From each method's conduction edge, 27 two-electron levels of added O, and of N, F or Cl in an O's place, lay on average 0.60 eV higher in r²SCAN than in the RPA with G₀W₀'s edge, and 0.42 higher in HSE06 (20 and 14% of G₀W₀'s gap). DD-PBE0's and HISS's differed from the RPA's by 2 and 4% of it (root mean squares). No energy or level of this defect in an amorphous film was compared with a measurement, so those and their trends with composition are unchecked. We found no sound measured energy of a peroxide of In, Ga or Zn. In crystals, the enthalpies of making Li₂O₂, SrO₂ and BaO₂ from their metals' oxides and O₂ were compared with measured ones, at 298 K and with r²SCAN's harmonic modes. HSE06's were too high by 0.29 eV for each added O (a root mean square; 49% of their size), which misses our bar of 0.2 eV, DD-PBE0's by 49%, HISS's by 41% and r²SCAN's by 27%. HSE06's changes between metals were off by 17% of the measured changes, within our bar of 50%. HSE06's gap of amorphous InGaZnO₄ is 21% under measured ones, and DD-PBE0's and HISS's are 8 to 9% over."], "members": [{"member": "In:Ga:Zn = 2:1:3, cooled at 10 K/ps", "note": "Over 13 of 14 sites, with a standard error of about 0.08. Hops were searched at 14 sites, which lets a form settle lower.", "HSE06, relaxed": 0.39}, {"member": "In:Ga:Zn = 5:1:3, cooled at 10 K/ps", "note": "Over 11 of 12 sites, with a standard error of about 0.07. Hops were searched at 12 sites, which lets a form settle lower.", "HSE06, relaxed": 0.44}]}, {"quantity": "the mean over sites of the formation energy at charge −2, in eV", "methods_and_checks": ["Plane-wave PAW DFT in our DFT code, in periodic amorphous cells of about 72 metal atoms that a learned potential quenched and r²SCAN relaxed. r²SCAN found the structures, and the hybrids are single points there. DD-PBE0 has 1/ε∞ of exact exchange, and HISS is a double range-separated hybrid. Each site is an O that was chosen at random, apart from its cell's others. \"HSE06, relaxed\" is no single point, but has each structure converged again in HSE06. At each charge DFT relaxed starting structures about the site. Where a first round of those gave a form of the wanted sort, with an even number of electrons, a learned potential proposed more. The lowest form of that sort was taken, which needn't be the lowest in the cell. Where hops were searched, it then settled, step by step, into any lower minimum that it reaches with its charge kept, either over less than 0.2 eV or, if that minimum is no hop away, by a way no higher than its lowest hop. The film wasn't annealed about it. At −2 the added O is an oxide ion like the rest, and is taken to be the one that is left over when all O are matched to the perfect film's sites by the least movement. At 0 two O are bonded, as a peroxide. The first starts lay within about 3.5 Å of the chosen O, and were followed wherever they relaxed to. The charge −1, which has one hole within 4.2 Å of the added O, was searched from their forms. A single hole counts as trapped if two atoms have at least 0.45 of its spin in r²SCAN, by Hirshfeld's moments. r²SCAN tends to spread a hole, and to distort the film too little about it. It may find none where a hybrid would, and the hybrids' single points may bind one too weakly. That, or a missed form, would make the correlation energy U too low. So a hole was also relaxed in HSE06 directly, with the metals pushed back from one O near the defect, and the spin set there. It began from r²SCAN's lowest minimum, or from the form with no hole, and r²SCAN's starts may include its result. In \"HSE06, relaxed\", levels and comparisons between sites take the lower of the two forms, unless that hole went over 4.2 Å away. Where it's over 0.1 eV the lower, those comparisons leave out the other methods' values that involve this charge, as a film's means always do. They leave out those values in every method where HSE06's hole didn't stay at the defect, and r²SCAN's lies over 0.2 eV above one that spread or went elsewhere. A formation energy has the Fermi level at the same method's conduction edge, counts O from ½O₂ at rest, and has Kumagai and Oba's correction for a charge's images. A level (q/q′) is the Fermi level at which those charges' lowest forms tie. Unless they say otherwise, levels are counted from the same method's conduction edge in the perfect cell, with its atoms at rest, so a positive one is in the band. The valence edge is that cell's highest filled level, and a level under it means that the holes would rather be in the band. Two charges' forms may lie at different places, and what is calculated from both then includes the energy of that move. A site that has no such form, as one that traps nothing, has no value. Two sites that lead to one form count once. The methods share their sites, so they can agree on a difference that is only the sites' scatter. At 30 sites of ten such defects in three compositions, r²SCAN's search was repeated with up to twice the starts and other random shakes. Of their 55 forms, 51 kept their energy within 0.05 eV. The other four differed by 0.3 to 0.5 eV (20 to 35% of r²SCAN's mean gap), two each way, so a search can miss a lower form. In cells four times as large, relaxed again in r²SCAN at the lower cutoff and with no new search, 55 formation energies moved by 0.13 eV, and 39 levels by 0.12 (root mean squares; both about 9% of that gap). Those of charged added O, of two holes and of two trapped electrons moved by up to 0.5. At the same structures, 16 r²SCAN levels differed in VASP by 0.04 eV, and 47 formation energies by 0.08 (root mean squares; 3 and 6% of that gap). From each method's conduction edge, 27 two-electron levels of added O, and of N, F or Cl in an O's place, lay on average 0.60 eV higher in r²SCAN than in the RPA with G₀W₀'s edge, and 0.42 higher in HSE06 (20 and 14% of G₀W₀'s gap). DD-PBE0's and HISS's differed from the RPA's by 2 and 4% of it (root mean squares). No energy or level of this defect in an amorphous film was compared with a measurement, so those and their trends with composition are unchecked. We found no sound measured energy of a peroxide of In, Ga or Zn. In crystals, the enthalpies of making Li₂O₂, SrO₂ and BaO₂ from their metals' oxides and O₂ were compared with measured ones, at 298 K and with r²SCAN's harmonic modes. HSE06's were too high by 0.29 eV for each added O (a root mean square; 49% of their size), which misses our bar of 0.2 eV, DD-PBE0's by 49%, HISS's by 41% and r²SCAN's by 27%. HSE06's changes between metals were off by 17% of the measured changes, within our bar of 50%. HSE06's gap of amorphous InGaZnO₄ is 21% under measured ones, and DD-PBE0's and HISS's are 8 to 9% over."], "members": [{"member": "In:Ga:Zn = 2:1:3, cooled at 10 K/ps", "note": "Over 13 of 14 sites, with a standard error of about 0.10. Hops were searched at 14 sites, which lets a form settle lower.", "r²SCAN": -0.66, "HSE06": -0.76, "DD-PBE0": -1.46, "HISS": -1.67, "HSE06, relaxed": -0.82}, {"member": "In:Ga:Zn = 5:1:3, cooled at 10 K/ps", "note": "Over 10 of 12 sites, with a standard error of about 0.12. Hops were searched at 12 sites, which lets a form settle lower.", "r²SCAN": -0.54, "HSE06": -0.6, "DD-PBE0": -1.25, "HISS": -1.53, "HSE06, relaxed": -0.67}], "agreement": {"margin": 0.17, "all methods": {"on_each_member's_sign": {"agree": 2, "disagree": 0}, "on_each_pair's_order": {"agree": 0, "disagree": 0, "too_close_to_tell": 1}}, "HSE06 against r²SCAN": {"on_each_member's_sign": {"agree": 2, "disagree": 0}, "on_each_pair's_order": {"agree": 0, "disagree": 0, "too_close_to_tell": 1}, "mean_difference": -0.08, "mean_absolute_difference_as_percent_of_the_mean_size": 13.3, "mean_absolute_difference_in_changes_between_members_as_percent_of_their_mean_size": null}, "DD-PBE0 against r²SCAN": {"on_each_member's_sign": {"agree": 2, "disagree": 0}, "on_each_pair's_order": {"agree": 0, "disagree": 0, "too_close_to_tell": 1}, "mean_difference": -0.755, "mean_absolute_difference_as_percent_of_the_mean_size": 125.8, "mean_absolute_difference_in_changes_between_members_as_percent_of_their_mean_size": null}, "HISS against r²SCAN": {"on_each_member's_sign": {"agree": 2, "disagree": 0}, "on_each_pair's_order": {"agree": 0, "disagree": 0, "too_close_to_tell": 1}, "mean_difference": -1.0, "mean_absolute_difference_as_percent_of_the_mean_size": 166.7, "mean_absolute_difference_in_changes_between_members_as_percent_of_their_mean_size": null}, "HSE06, relaxed against r²SCAN": {"on_each_member's_sign": {"agree": 2, "disagree": 0}, "on_each_pair's_order": {"agree": 0, "disagree": 0, "too_close_to_tell": 1}, "mean_difference": -0.145, "mean_absolute_difference_as_percent_of_the_mean_size": 24.2, "mean_absolute_difference_in_changes_between_members_as_percent_of_their_mean_size": null}}}]}